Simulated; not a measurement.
{"formula": "Ba8IrPd3", "space_group": "C222", "property": "orbital make-up of the electronic states", "method": {"name": "r²SCAN, with Löwdin's projections of the states", "program": "our DFT code", "known_error": "In our tests on 61 crystals, our DFT code and VASP agreed within 0.05 eV on a centre and 1 point on a share nine times in ten, but another choice of orbitals often changes a share by 10 to 60% of itself, and typically moves a centre by 0.1 eV, or by 0.3 for an early metal's d and 0.7 for a metal's p."}, "notes": ["Our DFT code projects the states on free atoms' orbitals, made orthogonal by Löwdin's method, and our own script averages over energy, so counts and shares are approximate.", "A shell's centre is the mean energy of the middle 80% of its filled states, over all its element's atoms, and its marks are the means around their 10% and 90% points. Its count includes its share of the bonds, so a formally empty shell has one too.", "Energies are from the Fermi level, and states are counted down to −12 eV, or −17 for Ba 5p. A shell may have gaps between its marks, so its centre is a mean and needn't be a level. Weight in a distant band can pull a mark far out, and the centre too.", "Densities of states are of both spins, and are converged to about 5%, except beside narrow peaks and in dips. Those at the Fermi level are averaged over about 0.1 eV, so beside a steep edge they take in its tail.", "The rest of the states lies in shells that aren't named, such as most elements' outer s, or in no orbital, as between the atoms. Most metals' empty p shells aren't projected on, so their neighbours' counts and shares take in part of that weight.", "The empty d shell of Ba is projected on for the shares, and not for the counts.", "The d shell of Ba is wide enough to take in part of the neighbours' states, so its weight at the Fermi level can be too high.", "These states are calculated without spin–orbit coupling, which would split Ba 5p and Ir 5d."], "values": {"filled_shells": {"Ba 5p": {"electrons_per_atom": 6.0, "centre_eV": -14.06, "lower_mark_eV": -14.3, "upper_mark_eV": -13.9}, "Ir 5d": {"electrons_per_atom": 8.9, "centre_eV": -1.76, "lower_mark_eV": -1.9, "upper_mark_eV": -1.6}, "Pd 4d": {"electrons_per_atom": 9.7, "centre_eV": -2.7, "lower_mark_eV": -2.9, "upper_mark_eV": -2.5}}, "states_at_the_fermi_level_per_eV_per_atom": 0.57, "mean_states_per_eV_per_atom_in_ranges_from_the_fermi_level": {"−1.5 to 0 eV": 0.49, "−0.3 to 0 eV": 0.75, "0 to 0.3 eV": 0.46, "0 to 1.5 eV": 0.97}, "shares_at_the_fermi_level_percent": {"Ba 5d": 66, "Ir 5d": 1, "Pd 4d": 1, "the rest": 31}, "states_at_the_fermi_level_per_eV_per_atom_of_its_element": {"Ba 5d": 0.57, "Ir 5d": 0.095, "Pd 4d": 0.029}}, "structure": {"cell": {"a": 9.061, "b": 13.179, "c": 9.105}, "sites": [["Ba", "4g", 0, 0.2309, 0], ["Ba", "4h", 0, 0.2412, 0.5], ["Ba", "8l", 0.2328, 0.0101, 0.2404], ["Ir", "2a", 0, 0, 0], ["Pd", "2d", 0, 0, 0.5], ["Pd", "4k", 0.25, 0.25, 0.2542]], "relaxed_in": "r²SCAN", "starting_structure": "a calculated one from the Alexandria database"}, "ground_state": {"method": "r²SCAN", "program": "our DFT code", "energy_above_hull_meV_per_atom": 15, "magnetic_order": "none"}, "notes_on_the_results": {"notes": ["Within 1.5 eV of the Fermi level the density of states, per eV and atom and averaged over about 0.1 eV, is highest (1.96) at the upper end of that range. Within 1.5 eV of the Fermi level it is lowest (0.032) at −1.00 eV."]}, "run_times": {"this_property": ["Our DFT code, r²SCAN single point with density of states, 2 runs (12 atoms, 100 k-points, 648-point k-mesh for the density of states): 99 s to 2.2 min each on 16 vCPUs (AMD EPYC).", "Of these, the runs added for the analysis of the shells (methods run: r²SCAN) used 26 vCPU-minutes.", "Of these, the runs added for the analysis of the Fermi level (methods run: r²SCAN) used 35 vCPU-minutes.", "A calculation may also rest on runs that weren't added for it."]}}